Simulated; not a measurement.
{"formula": "Tl2HgNp3O12", "space_group": "C2/m", "property": "Bader charges", "method": {"name": "r²SCAN, with Bader's analysis of the density", "program": "our DFT code", "known_error": "In our tests on over 100 crystals, our DFT code's and VASP's mean charges of an element differed by 0.01 e in the median, and by about 0.3 e at most, in perchlorates, where our DFT code's match a calculation with all the electrons."}, "notes": ["Sites are numbered by element in the order of the structure's list, and are given only where an element's atoms differ by 0.05 e or more.", "A Bader charge is not an oxidation state: in a salt it's usually smaller, and in an alloy it also counts how the atoms share the space.", "Our own script averages the atoms' charges, and gives any maximum of the density on a bond between two like atoms of a non-metal or metalloid to those atoms.", "The values leave out spin–orbit coupling.", "The remaining notes are on the crystal's structure and ground state.", "A partly filled 5f shell has several states in r²SCAN, and a calculation can end in one that is up to 0.1 eV per atom above the lowest, with another gap and another ranking of the magnetic orders. An order of the 5f electrons can distort a crystal far more here than it really does: in our tests it strained a cubic one by 3.5%.", "The ground state's moments on neptunium are the spins alone, without the orbital moments that spin–orbit coupling brings. The real moments on neptunium, and their order, may be quite different, or they may vanish.", "r²SCAN puts the filled 5f levels of neptunium too high and the empty ones too low, so the real gap may be much wider than r²SCAN's, as it was by 1.5 to 2 eV in our tests of three dioxides.", "With spin–orbit coupling a gap in r²SCAN is usually too narrow, so it needn't be nearer the real one than the gap without.", "r²SCAN can choose the wrong magnetic order, or give one to a crystal that really has none."], "caution": "The crystal's structure or ground state is in some doubt; see the notes after the results.", "values": {"mean_charges_e": {"Tl": 0.86, "Hg": 1.1, "Np": 2.93, "O": -0.97}, "charges_of_unlike_sites_e": {"Np1": 2.85, "Np2": 2.97, "O1": -1.0, "O2": -1.04, "O3": -1.04, "O4": -0.84}, "mean_basin_volumes_Å3": {"Tl": 35.1, "Hg": 20.1, "Np": 13.6, "O": 15.8}}, "structure": {"cell": {"a": 12.868, "b": 7.944, "c": 7.246, "beta": 119.32}, "sites": [["Tl", "4i", 0.3269, 0, 0.5344], ["Hg", "2a", 0, 0, 0], ["Np", "2c", 0, 0, 0.5], ["Np", "4e", 0.25, 0.25, 0], ["O", "4i", 0.083, 0, 0.3185], ["O", "4i", 0.2527, 0, 0.1102], ["O", "8j", 0.1179, 0.1842, 0.6842], ["O", "8j", 0.1378, 0.3025, 0.069]], "relaxed_in": "r²SCAN", "starting_structure": "a calculated one from the Alexandria database"}, "ground_state": {"method": "r²SCAN", "program": "our DFT code", "energy_above_hull_meV_per_atom": 54, "magnetic_order": "ferromagnetic", "kind_of_order_is_decided_in_this_method": false}, "notes_on_the_results": {"notes": ["The remaining notes are on the crystal's structure and ground state.", "The crystal's relaxation began in space group R-3m with 18 atoms in the primitive cell, and didn't keep that symmetry.", "The magnetic order is undecided, since the lowest states are too close to rank with confidence."]}, "run_times": {"this_property": ["Our DFT code, r²SCAN single point with Bader charges (18 atoms, 196 k-points, spin-polarised): 89 s on 16 vCPUs (Intel Xeon)."]}}